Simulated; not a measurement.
{"material": "P4/mmm FePt(001) on C2/m Ni₃Sn₄(001)", "family": "joints between two conductors", "design": {"substrate": "Ni3Sn4", "film": "FePt", "fit": 1}, "method": "One abrupt interface between two stoichiometric slabs in vacuum, at 0 K, with the film strained to the substrate. Indices are on the axes of each space group's standard setting. Each crystal was relaxed beforehand in r²SCAN+rVV10 in VASP. The learned potential PET-MAD ranked its faces and endings, and with D3 chose the arrangement, and but for magnetic metals and some other magnets set the film's thinning and inner displacements and each slab's far face, which DFT holds as they are. r²SCAN+rVV10 in our DFT code (PAW, 480 eV, dipole correction) relaxed up to 6 Å on each side of the interface, and the same atoms of each slab alone, for up to three pairs of endings. The values are those of the pair with the highest work of separation less the cost of its two cuts, which is the potential's less what the bare slabs gain in DFT.", "check_against_measurements": {"summary": "The works were compared with published values for 30 pairs. The 6 pairs of solid elements, whose values rest on estimated surface energies, were 0.27 J/m² off (root mean square), but the 24 of a metal on a carbide, nitride or boride, mostly measured as liquid drops and then raised by 28% (the median by which the solid metals' calculated surface energies exceed their liquids' measured surface tensions), were 1.3 J/m² too high on average, and their differences hardly beat predicting none (1.15 against 1.26 J/m²). The work functions of 41 faces, nearly all of elements, were 0.31 eV off, and 0.11 eV too low on average. Works between other compounds, and the distance, are unchecked. About a fifth of the library was added after this comparison: most of its magnets, ordered alloys and semimetals, every crystal of over 24 atoms, and those with Pr, Nd or a noble gas.", "properties": {"work of separation": {"bar": "missed, with an error in a change of 1.18 J/m², against a bar of 0.45 and 1.44 for predicting no change", "least_change_taken_as_resolved": "1.45 J/m²"}, "contact potential": {"bar": "missed, with an error in a change of 0.41 eV, against a bar of 0.30 and 0.82 for predicting no change", "least_change_taken_as_resolved": "0.45 eV"}}}, "warnings": ["Nothing tests how far the two crystals would react in time, or whether this interface could be grown. Other faces, endings or oxygen contents can give very different values."], "substrate": {"formula": "Ni3Sn4", "space_group": "C2/m", "lattice_lengths_A": [12.135, 4.041, 5.201], "face": "(001)", "cells_in_the_ending": 1, "outer_planes_before_relaxing": "NiSn, Sn at 0.7 Å, Ni at 1.7 Å, Sn at 2.6 Å", "on_the_relaxed_bare_face": "each element's outermost atom lies at a depth of 0.0 Å for Sn and 0.1 Å for Ni", "bare_work_function_eV": 4.41}, "film": {"formula": "FePt", "space_group": "P4/mmm", "lattice_lengths_A": [2.727, 2.727, 3.709], "face": "(001)", "cells_in_the_ending": 1, "outer_planes_before_relaxing": "Fe, Pt at 1.9 Å", "on_the_relaxed_bare_face": "each element's outermost atom lies at a depth of 0.0 Å for Fe and 1.7 Å for Pt", "note": "The lattice lengths are the unstrained crystal's, and the bare levels the strained film's.", "bare_work_function_eV": 4.26}, "fit": "3 cells of FePt(001) on 1 of Ni₃Sn₄(001), with [110] along [010], in 24.5 Å² and 45 atoms; the film is strained by +4.9% and +4.8% in the plane and −5.3% along its normal", "values": {"work_of_separation_J_per_m2": 3.73, "shortest_distance_across_A": 2.53, "contact_potential_eV": -0.15}, "standard_errors": {"work_of_separation_J_per_m2": 0.14, "contact_potential_eV": 0.43, "shortest_distance_across_A": 0.08}, "definitions": {"work_of_separation_J_per_m2": "The energy to part the interface into two relaxed slabs, with the film still strained.", "shortest_distance_across_A": "The shortest distance between an atom of the substrate and one of the film.", "contact_potential_eV": "The film's work function less the substrate's, on the bare faces that join.", "standard_errors": "Rough allowances for tied endings, a field in a slab, charge in r²SCAN's bands or a semimetal's gap on the k-mesh. They aren't statistical, and leave out the method's own error."}, "search": ["the learned potential PET-MAD, with D3's dispersion, relaxed 32 placings of 2 pairs of endings, and has a work of separation of 4.83 J/m² for this one", "Ni₃Sn₄ ends, before relaxing and in one cell of its face, in NiSn, Sn at 0.7 Å, Ni at 1.7 Å, Sn at 2.6 Å", "FePt ends, before relaxing and in one cell of its face, in Fe, Pt at 1.9 Å", "the potential has no spin, and was given Cr in place of Fe", "in the search, ferromagnetic FePt kept its bulk's structure throughout"], "other_endings": ["in the same DFT with FePt ending in Pt, Fe at 1.9 Å, which ranks 0.10 J/m² behind: contact potential +0.71 eV and work of separation 3.44 J/m², with a bare work function of 5.13 eV for FePt and Pt–Ni nearest across (its joined cell's furthest atom, of Sn, moved 0.18 Å)", "another pair of endings ties with the first, in this ranking or in the potential's alone, so its values could have come first"], "bonding": "shortest distance across 2.53 Å (Fe–Ni, the film's atom first); contacts within 1.17 times their covalent radii and 0.7 Å of both atoms' shortest: Fe–Ni 16.3 per nm² at 2.53–2.68 Å, Fe–Sn 32.6 per nm² at 2.66–3.09 Å", "structure": {"cell_A": [[4.041, 0.0, 0.0], [-2.02, 6.068, 0.0], [0.0, 0.0, 40.32]], "symbols": "Ni Sn Sn Ni Sn Sn Ni Ni Sn Sn Ni Sn Sn Ni Ni Sn Sn Ni Sn Sn Ni Pt Fe Pt Fe Pt Fe Pt Fe Pt Fe Pt Fe Pt Fe Pt Fe Pt Fe Pt Fe Pt Fe Pt Fe", "substrate_atoms": 21, "positions_from_the_learned_potential_A": [[-0.0, 0.56, 6.73], [2.02, 2.15, 6.64], [-0.0, 5.04, 7.1], [-0.0, 2.74, 8.15], [0.0, 0.36, 9.18], [2.02, 3.19, 9.7], [0.0, 4.87, 9.87], [2.02, 5.28, 11.5], [2.02, 0.92, 11.62], [0.0, 3.71, 12.25], [0.0, 1.36, 13.19], [2.02, 5.09, 14.13], [2.02, 1.81, 14.76], [0.0, 3.52, 14.88], [2.02, 3.9, 16.58], [-0.0, 5.58, 16.58], [0.0, 2.35, 17.22], [2.02, 6.06, 18.11], [2.02, 3.8, 19.31], [2.02, 0.26, 19.58], [0.0, 2.11, 19.77], [2.02, 0.08, 33.68], [0.0, 0.08, 31.92], [2.02, 0.08, 30.16], [0.0, 0.08, 28.41], [2.02, 0.08, 26.65], [0.0, 0.08, 24.9], [2.02, 0.08, 23.14], [0.0, 0.08, 21.38], [2.02, 4.13, 33.68], [0.0, 4.13, 31.92], [2.02, 4.13, 30.16], [0.0, 4.13, 28.41], [2.02, 4.13, 26.65], [0.0, 4.13, 24.9], [2.02, 4.13, 23.14], [0.0, 4.13, 21.38], [0.0, 2.11, 33.68], [2.02, 2.11, 31.92], [0.0, 2.11, 30.16], [2.02, 2.11, 28.41], [0.0, 2.11, 26.65], [2.02, 2.11, 24.9], [0.0, 2.11, 23.14], [2.02, 2.11, 21.38]], "relaxed_positions_A": [[-0.0, 0.56, 6.73], [2.02, 2.15, 6.64], [-0.0, 5.04, 7.1], [-0.0, 2.74, 8.15], [0.0, 0.36, 9.18], [2.02, 3.19, 9.7], [0.0, 4.87, 9.87], [2.02, 5.28, 11.5], [2.02, 0.92, 11.62], [0.0, 3.71, 12.25], [0.0, 1.36, 13.19], [2.02, 5.09, 14.13], [2.02, 1.81, 14.76], [0.0, 3.52, 14.88], [2.02, 3.92, 16.55], [0.01, 5.6, 16.59], [0.0, 2.36, 17.25], [2.03, 6.05, 18.14], [2.03, 3.77, 19.27], [2.03, 0.38, 19.64], [-0.0, 2.11, 19.82], [2.04, 0.08, 33.74], [0.02, 0.08, 31.98], [2.04, 0.08, 30.23], [0.02, 0.08, 28.47], [2.04, 0.08, 26.72], [0.03, 0.13, 24.93], [2.05, 0.08, 23.09], [0.02, -0.05, 21.39], [2.04, 4.13, 33.74], [0.02, 4.13, 31.98], [2.04, 4.13, 30.23], [0.02, 4.13, 28.47], [2.04, 4.13, 26.72], [0.02, 4.13, 24.94], [2.04, 4.14, 23.25], [0.04, 4.11, 21.36], [0.02, 2.1, 33.74], [2.04, 2.1, 31.98], [0.02, 2.1, 30.23], [2.04, 2.1, 28.47], [0.02, 2.1, 26.72], [2.04, 2.06, 24.94], [0.02, 2.11, 23.14], [2.03, 2.25, 21.52]], "largest_force_eV_per_A": 0.077}, "run_times": ["structure search with the learned potential PET-MAD and D3 (45 atoms): 59 s on 16 vCPUs (AMD EPYC).", "r²SCAN+rVV10 relaxation of a slab in our DFT code, 5 runs (21 to 45 atoms): 32 to 1,638 s each on 16 vCPUs (AMD EPYC, Intel Xeon).", "r²SCAN+rVV10 single point of a slab in our DFT code, 5 runs (21 to 45 atoms): 25 to 470 s each on 16 vCPUs (AMD EPYC, Intel Xeon)."]}